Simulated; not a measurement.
{"formula": "TiIr", "space_group": "P4/mmm", "property": "electric field gradients and quadrupole couplings", "method": {"name": "r²SCAN", "program": "dft", "known_error": "These runs use's own PAW data, which differ from the ground state's."}, "notes": ["The gradients are for atoms at rest. Vzz is the tensor's principal value of largest size. A coupling is the size of eQVzz/h, for the isotope's tabulated quadrupole moment Q (Stone, IAEA, INDC(NDS)-0833, 2021).", "Spin–orbit coupling is left out, which can move the gradients at and beside Ir. In our tests it moved some heavy elements' by next to nothing, and Bi's in Bi₂Se₃ by over half.", "The remaining notes are on the crystal's structure and ground state.", "A real form can lie above another if it is made at high pressure or temperature. DFT can also misrank two forms, as r²SCAN puts rutile above anatase, and hcp Co above bcc."], "caution": "Some of these results are doubtful; see the notes after them.", "values": {"sites": {"Ti": {"Vzz_1e21_V_per_m2": -0.24, "asymmetry": 0.0, "isotope": "49Ti", "quadrupole_coupling_size_MHz": 1.43, "highest_NQR_line_MHz": 0.307}, "Ir": {"Vzz_1e21_V_per_m2": 8.14, "asymmetry": 0.0, "Vzz_axis": "along c", "isotope": "191Ir", "quadrupole_coupling_size_MHz": 161, "highest_NQR_line_MHz": 80.3}}}, "structure": {"cell": {"a": 2.925, "c": 3.475}, "sites": [["Ti", "1a", 0, 0, 0], ["Ir", "1d", 0.5, 0.5, 0.5]], "relaxed_in": "r²SCAN", "starting_structure": "a measured one from the Crystallography Open Database"}, "ground_state": {"method": "r²SCAN", "program": "dft", "energy_above_hull_meV_per_atom": 24, "magnetic_order": "none"}, "notes_on_the_results": {"notes": ["By Löwdin's projections in the DFT code, Ir's d orbitals hold 8.00 electrons, and dxy + dx²−y² − (dxz + dyz)/2 − dz² is −0.09, with z along the axis of Vzz. These counts move charge from anions to cations, so they compare only between sites with like neighbours, and to about 0.03 electron. A positive imbalance makes Vzz more positive, but uneven p orbitals, which aren't counted, often outweigh it.", "The gradient at Ir is less sure than the known error says.", "At Ti, a coarser mesh of k-points may change the gradient by up to a quarter, or by 0.04 × 10²¹ V/m² where it is small.", "The remaining notes are on the crystal's structure and ground state.", "The crystal lies 24 meV per atom above another structure of this formula, one from OQMD in space group Cmmm."]}, "run_times": {"this_property": ["r²SCAN single point with electric field gradients (2 atoms, 33,212 k-points): 51 s on 4 vCPUs (Intel Xeon).", "r²SCAN single point with electric field gradients on a coarser k-mesh as a check (2 atoms, 12,544 k-points): 13 s on 4 vCPUs (Intel Xeon).", "r²SCAN single point (2 atoms, 6,656 k-points): 7 s on 4 vCPUs (AMD EPYC).", "Together these used 4.7 vCPU-minutes."]}}